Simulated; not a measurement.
{"material": "Imm2 Cu₂SnTe₃(010) on P-6m2 MoP(10-11)", "family": "joints between two conductors", "design": {"substrate": "MoP", "film": "Cu2SnTe3", "fit": 1}, "method": "One abrupt interface between two stoichiometric slabs in vacuum, at 0 K, with the film strained to the substrate. Indices are on the axes of each space group's standard setting. Each crystal was relaxed beforehand in r²SCAN+rVV10 in VASP. The learned potential PET-MAD ranked its faces and endings, and with D3 chose the arrangement, and but for magnetic metals and some other magnets set the film's thinning and inner displacements and each slab's far face, which DFT holds as they are. r²SCAN+rVV10 in our DFT code (PAW, 480 eV, dipole correction) relaxed up to 6 Å on each side of the interface, and the same atoms of each slab alone, for up to three pairs of endings. The values are those of the pair with the highest work of separation less the cost of its two cuts, which is the potential's less what the bare slabs gain in DFT.", "check_against_measurements": {"summary": "The works were compared with published values for 30 pairs. The 6 pairs of solid elements, whose values rest on estimated surface energies, were 0.27 J/m² off (root mean square), but the 24 of a metal on a carbide, nitride or boride, mostly measured as liquid drops and then raised by 28% (the median by which the solid metals' calculated surface energies exceed their liquids' measured surface tensions), were 1.3 J/m² too high on average, and their differences hardly beat predicting none (1.15 against 1.26 J/m²). The work functions of 41 faces, nearly all of elements, were 0.31 eV off, and 0.11 eV too low on average. Works between other compounds, and the distance, are unchecked. About a fifth of the library was added after this comparison: most of its magnets, ordered alloys and semimetals, every crystal of over 24 atoms, and those with Pr, Nd or a noble gas.", "properties": {"work of separation": {"bar": "missed, with an error in a change of 1.18 J/m², against a bar of 0.45 and 1.44 for predicting no change", "least_change_taken_as_resolved": "1.45 J/m²"}, "contact potential": {"bar": "missed, with an error in a change of 0.41 eV, against a bar of 0.30 and 0.82 for predicting no change", "least_change_taken_as_resolved": "0.45 eV"}}}, "warnings": ["Nothing tests how far the two crystals would react in time, or whether this interface could be grown. Other faces, endings or oxygen contents can give very different values."], "caution": "Some of these results are doubtful; see the notes after them.", "substrate": {"formula": "MoP", "space_group": "P-6m2", "lattice_lengths_A": [3.229, 3.229, 3.18], "face": "(10-11)", "cells_in_the_ending": 1, "outer_planes_before_relaxing": "Mo, P at 0.4 Å, Mo at 2.1 Å, P at 2.5 Å", "on_the_relaxed_bare_face": "each element's outermost atom lies at a depth of 0.0 Å for P and 0.0 Å for Mo", "bare_work_function_eV": 4.39}, "film": {"formula": "Cu2SnTe3", "space_group": "Imm2", "lattice_lengths_A": [4.349, 12.919, 6.039], "face": "(010)", "cells_in_the_ending": 1, "outer_planes_before_relaxing": "CuTe, SnTe at 2.3 Å", "on_the_relaxed_bare_face": "each element's outermost atom lies at a depth of 0.0 Å for Te, 0.7 Å for Cu and 2.4 Å for Sn", "note": "The lattice lengths are the unstrained crystal's, and the bare levels the strained film's.", "bare_work_function_eV": 4.71}, "fit": "2 cells of Cu₂SnTe₃(010) on 4 of MoP(10-11), with [100] along [11-2-3], in 54.7 Å² and 72 atoms; the film is strained by +4.2% and −0.1% in the plane and −1.1% along its normal", "values": {"work_of_separation_J_per_m2": 1.83, "shortest_distance_across_A": 2.34, "contact_potential_eV": 0.32}, "standard_errors": {"contact_potential_eV": 0.08}, "definitions": {"work_of_separation_J_per_m2": "The energy to part the interface into two relaxed slabs, with the film still strained.", "shortest_distance_across_A": "The shortest distance between an atom of the substrate and one of the film.", "contact_potential_eV": "The film's work function less the substrate's, on the bare faces that join.", "standard_errors": "Rough allowances for tied endings, a field in a slab, charge in r²SCAN's bands or a semimetal's gap on the k-mesh. They aren't statistical, and leave out the method's own error."}, "search": ["the learned potential PET-MAD, with D3's dispersion, relaxed 32 placings, and has a work of separation of 1.92 J/m² for this one", "MoP ends, before relaxing and in one cell of its face, in Mo, P at 0.4 Å, Mo at 2.1 Å, P at 2.5 Å", "Cu₂SnTe₃ ends, before relaxing and in one cell of its face, in CuTe, SnTe at 2.3 Å"], "other_endings": [], "bonding": "shortest distance across 2.34 Å (Cu–P, the film's atom first); contacts within 1.17 times their covalent radii and 0.7 Å of both atoms' shortest: Cu–P 7.3 per nm² at 2.34–2.47 Å, Cu–Mo 11.0 per nm² at 2.70–2.95 Å, Te–Mo 7.3 per nm² at 2.71–2.86 Å, Sn–Mo 5.5 per nm² at 2.75–3.36 Å", "structure": {"cell_A": [[-1.615, 4.235, 0.0], [-11.302, -4.235, 0.0], [0.0, 0.0, 35.84]], "symbols": "P Mo P Mo P Mo P Mo P Mo P Mo P Mo P Mo P Mo P Mo P Mo P Mo P Mo P Mo P Mo P Mo P Mo P Mo P Mo P Mo P Mo P Mo P Mo P Mo Te Cu Sn Te Cu Te Te Cu Sn Te Cu Te Te Cu Sn Te Cu Te Te Cu Sn Te Cu Te", "substrate_atoms": 48, "positions_from_the_learned_potential_A": [[-6.46, 1.17, 6.51], [-4.85, -0.62, 7.02], [-6.46, -1.26, 8.65], [-6.46, 1.14, 9.01], [-8.08, 0.54, 10.74], [-6.46, -1.28, 11.1], [-6.46, 2.36, 12.86], [-8.06, 0.55, 13.18], [-6.45, -0.06, 14.96], [-6.45, 2.36, 15.32], [-8.08, 1.73, 17.12], [-9.68, -0.1, 17.22], [-3.23, 1.17, 6.51], [-3.23, 3.62, 7.02], [-4.85, 2.97, 8.65], [-3.23, 1.14, 9.01], [-4.85, 0.54, 10.74], [-4.84, 2.96, 11.1], [-3.24, 2.35, 12.84], [-4.85, 0.55, 13.2], [-3.24, -0.07, 14.93], [-3.23, 2.36, 15.27], [-4.82, 1.72, 17.14], [-6.46, -0.08, 17.38], [-11.3, -3.06, 6.51], [-11.3, -0.62, 7.02], [-1.62, 2.97, 8.65], [-11.3, -3.1, 9.01], [-1.62, 0.54, 10.74], [-1.62, 2.96, 11.1], [-11.31, -1.88, 12.83], [-1.62, 0.55, 13.18], [-1.61, 4.16, 14.89], [-11.31, -1.89, 15.25], [-1.6, 1.7, 17.09], [-3.19, -0.09, 17.31], [-9.69, 1.17, 6.51], [-8.08, -0.62, 7.02], [-9.69, -1.26, 8.65], [-9.69, 1.14, 9.01], [-11.3, 0.54, 10.74], [-9.69, -1.28, 11.1], [-8.06, -1.88, 12.84], [-11.3, 0.55, 13.17], [-9.69, -0.07, 14.88], [-8.06, -1.87, 15.26], [-9.7, -2.53, 17.04], [-1.6, 4.12, 17.25], [-3.08, -0.19, 29.33], [-8.65, 0.15, 28.67], [-4.41, -0.67, 26.98], [-6.88, 0.82, 26.98], [-8.19, 0.34, 24.8], [-2.94, -0.12, 24.68], [-6.55, 0.92, 22.84], [-4.74, -0.81, 23.05], [-7.54, 0.6, 20.08], [-3.2, 1.82, 21.26], [-3.19, 2.49, 18.78], [-4.71, -0.66, 19.52], [-8.73, -2.3, 29.33], [-3.0, 2.27, 28.67], [-10.06, -2.79, 26.98], [-1.23, 2.94, 26.98], [-2.54, 2.45, 24.8], [-8.59, -2.24, 24.68], [-12.34, -1.14, 22.84], [-10.36, -2.8, 22.7], [-0.87, 0.69, 19.86], [-8.29, -2.16, 21.14], [-8.16, -1.8, 18.64], [-11.17, -0.71, 19.36]], "relaxed_positions_A": [[-6.46, 1.17, 6.51], [-4.85, -0.62, 7.02], [-6.46, -1.26, 8.65], [-6.46, 1.14, 9.01], [-8.08, 0.54, 10.74], [-6.46, -1.28, 11.1], [-6.46, 2.38, 12.87], [-8.06, 0.56, 13.18], [-6.46, -0.01, 14.98], [-6.48, 2.4, 15.32], [-8.13, 1.78, 17.22], [-9.69, -0.04, 17.23], [-3.23, 1.17, 6.51], [-3.23, 3.62, 7.02], [-4.85, 2.97, 8.65], [-3.23, 1.14, 9.01], [-4.85, 0.54, 10.74], [-4.84, 2.96, 11.1], [-3.24, 2.37, 12.85], [-4.86, 0.56, 13.2], [-3.25, -0.04, 14.93], [-3.24, 2.4, 15.29], [-4.83, 1.77, 17.14], [-6.51, -0.03, 17.41], [-11.3, -3.06, 6.51], [-11.3, -0.62, 7.02], [-1.62, 2.97, 8.65], [-11.3, -3.1, 9.01], [-1.62, 0.54, 10.74], [-1.62, 2.96, 11.1], [-11.31, -1.87, 12.84], [-1.63, 0.56, 13.18], [-1.62, 4.2, 14.89], [-11.32, -1.85, 15.26], [-1.62, 1.75, 17.09], [-3.19, -0.04, 17.31], [-9.69, 1.17, 6.51], [-8.08, -0.62, 7.02], [-9.69, -1.26, 8.65], [-9.69, 1.14, 9.01], [-11.3, 0.54, 10.74], [-9.69, -1.28, 11.1], [-8.06, -1.86, 12.85], [-11.31, 0.56, 13.17], [-9.7, -0.04, 14.88], [-8.06, -1.83, 15.28], [-9.69, -2.47, 17.05], [-1.62, 4.15, 17.27], [-2.92, -0.12, 29.43], [-8.49, 0.21, 28.77], [-4.25, -0.6, 27.08], [-6.72, 0.89, 27.08], [-8.03, 0.4, 24.89], [-2.78, -0.06, 24.78], [-6.41, 0.97, 22.91], [-4.63, -0.78, 23.22], [-7.49, 0.58, 20.21], [-3.12, 1.68, 21.3], [-3.23, 2.46, 18.83], [-4.7, -0.66, 19.53], [-8.57, -2.24, 29.43], [-2.84, 2.33, 28.77], [-9.9, -2.72, 27.08], [-1.07, 3.0, 27.08], [-2.38, 2.52, 24.89], [-8.43, -2.17, 24.78], [-12.23, -1.09, 22.89], [-10.26, -2.75, 23.0], [-0.98, 0.7, 19.73], [-8.26, -2.22, 21.22], [-8.23, -1.74, 18.73], [-11.16, -0.7, 19.41]], "largest_force_eV_per_A": 0.04}, "notes_on_the_results": {"warnings": ["Cu₂SnTe₃ has few states at its Fermi level, which its faces, strain or doping can therefore move, and it's calculated without spin–orbit coupling. On this k-mesh its slab shows a gap of 0.15 eV, within which that level is unsure, and the standard errors allow half of it.", "The joined cell has rearranged, moving an atom of Cu in Cu₂SnTe₃ by 3.3 Å, and another search could end elsewhere.", "The crystals have begun to react or mix, and the values include that. These atoms have lost at least half of their shortest bonds to their own crystal, and are bonded to the other: 1 Cu of Cu₂SnTe₃ (from Te to P).", "In the joined cell, through much of the slab of Cu₂SnTe₃, some distances between neighbours have changed by about 0.7 Å beyond any strain, so it may no longer have the structure that is named."]}, "run_times": ["structure search with the learned potential PET-MAD and D3 (72 atoms): 238 s on 16 vCPUs (AMD EPYC).", "r²SCAN+rVV10 relaxation of a slab in our DFT code, 3 runs (24 to 72 atoms): 52 to 155 s each on 16 vCPUs (AMD EPYC).", "r²SCAN+rVV10 single point of a slab in our DFT code (72 atoms): 196 s on 60 vCPUs (Intel Xeon).", "r²SCAN+rVV10 single point of a slab in our DFT code, 2 runs (24 to 48 atoms): 82 to 106 s each on 16 vCPUs (AMD EPYC)."]}